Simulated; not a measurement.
{"formula": "RbBr", "space_group": "Pm-3m", "property": "band gap", "method": {"name": "HSE06, without phonons or spin–orbit coupling, but for the values that name the coupling", "program": "dft", "known_error": "In our tests on ten ionic halides to which it gave 4 to 6 eV, HSE06 was 1.1 to 2.6 eV narrower than the measured band gap."}, "values": {"band_gap_eV": 5.4, "gap_type": "indirect", "valence_top_at": "M", "conduction_bottom_at": "Γ", "least_direct_gap_eV": 5.57, "least_direct_gap_at": "Γ", "band_gap_with_spin_orbit_eV": 5.37}, "measured": ["Measured on RbBr (rock salt, Fm-3m): band gap 7.2 eV (mostly low-temperature values).", "Measured on RbBr (rocksalt, Fm-3m): band gap 7.4 eV.", "Measured on RbBr (NaCl structure, Fm-3m): band gap 7.51 eV.", "Measured on RbBr (Fm-3m): band gap 7.7 eV (single crystal)."], "structure": {"cell": {"a": 4.076}, "sites": [["Rb", "1a", 0, 0, 0], ["Br", "1b", 0.5, 0.5, 0.5]], "relaxed_in": "r²SCAN+rVV10", "starting_structure": "a calculated one from the Materials Project"}, "ground_state": {"method": "r²SCAN+rVV10", "program": "dft", "energy_above_hull_meV_per_atom": 0, "band_gap_eV": 4.89, "magnetic_order": "none"}, "notes_on_the_results": {"notes": ["The gap with spin–orbit coupling is HSE06's, less the 0.03 eV that the coupling takes from the gap in r²SCAN on this structure."]}, "run_times": {"this_property": ["HSE06 single point with band energies (2 atoms, 5×5×5 k-mesh, bands at 2 k-points): 6 s on 16 vCPUs (AMD EPYC).", "r²SCAN single point, 2 runs (2 atoms): 3 s (128 k-points) and 4 s (9×9×9 k-mesh) on 4 vCPUs (AMD EPYC).", "r²SCAN single point with band energies, 2 runs (2 atoms, 128 k-points): 4 s (bands at 12 k-points) and 5 s (bands at 49 k-points) on 4 vCPUs (AMD EPYC).", "r²SCAN+SOC single point with band energies (2 atoms, 128 k-points, with a search for the band edges over many further k-points): 6 s on 4 vCPUs (AMD EPYC).", "Together these used 3.1 vCPU-minutes.", "Of these, the runs added for a study of the band edges with spin–orbit coupling (methods run: r²SCAN, r²SCAN+SOC) used 88 vCPU-seconds.", "A calculation may also rest on runs that weren't added for it."]}}